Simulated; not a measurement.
{"material": "CuZn(110) on VN(110) (rock salt structure)", "family": "metal films on conducting carbides and nitrides", "design": {"metal": "CuZn(110)", "substrate": "VN(110)"}, "interface": "CuZn(110) on VN(110) (rock salt structure)", "metal_structure": "caesium chloride", "model": "A clean film on a clean face, at 0 K. It is strained to a common cell with at least six of its atoms to a layer, and never to a smaller one or a multiple of that, even where the two lattices match, so it usually meets the face at many different sites. The work of adhesion is the work to part them, or twice the metal's surface energy if that is less. The contact angle follows from it by the Young–Dupré equation.", "method": "r²SCAN+rVV10 with PAW at 450 eV, in the DFT code. The learned potential PET-MAD searched for the face's reconstruction and the film's placing, and DFT relaxed the lowest that it found, with the ceramic's lower half held and the film's outer layers rigid. There is no dipole correction. Each material's crystal and surface energy, and an insulator's band edges, were calculated once beforehand, and aren't among this design's timed runs.", "check_against_measurements": {"summary": "The work of adhesion was compared with published wetting, mostly read at second hand (Samsonov 1980, Xiao 1996, Nicholas 1998, Frage 2002, and others). Nearly all is of liquid drops, whose works were divided by 0.78, the median ratio of the liquids' measured tensions to the calculated surface energies. Only six pairs on these crystals were scored, too few for a verdict. Changes between Ag, Cu, Co and Ni on TiN were 0.89 J/m² off, against 1.68 for predicting none. The one change of substrate was 2.7 J/m² off, against a single doubtful angle for Co on ZrN, so the least change is supported only for a change of metal. On TiN and TiC, Ag, Cu, Co and Sn came out 0.5 to 1.2 J/m² too high. Pairs that reacted in the laboratory or were disputed were left out, though some are allowed here, such as Co on TiC. The angle was not scored, and the height is unchecked. Those six are all on the rock salt structure. Two that were found later, Cu on Mo₂C and Ag on Ti₂SnC, were missed by 0.1 and 0.2 J/m². The second was calculated to wet fully, so its value is just twice silver's surface energy. The other structures are unchecked, as are films of Sb, Bi and compounds.", "properties": {"work of adhesion": {"bar": "missed, with an error in a change of 1.30 J/m² where at most 0.45 was allowed, on 4 independent changes where 8 were needed", "least_change_taken_as_resolved": "1.5 J/m²"}}}, "warnings": ["The film is perfectly ordered, and none of its elements is let gather at a face. Its contact angle is only formal."], "work_of_adhesion_J_per_m2": 2.74, "work_to_part_J_per_m2": 2.74, "work_to_part_before_sides_relax_J_per_m2": 3.23, "work_to_part_by_PET_MAD_J_per_m2": 2.21, "given_back_as_sides_relax_J_per_m2": {"film": 0.21, "ceramic": 0.28}, "contact_angle_degrees": 46, "metal_surface_energy_J_per_m2": 1.61, "ceramic_surface_energy_mean_of_both_faces_J_per_m2": 2.5, "first_layer_above_highest_ceramic_atom_angstrom": 2.06, "first_layer_to_nearest_ceramic_atom": {"Cu–V": {"least_angstrom": 2.78, "mean_angstrom": 2.78, "film_atoms": 3, "film_atoms_near_the_least": 3, "near_means_within_angstrom": 0.35}, "Cu–N": {"least_angstrom": 1.95, "mean_angstrom": 2.42, "film_atoms": 3, "film_atoms_near_the_least": 2, "near_means_within_angstrom": 0.35}, "Zn–V": {"least_angstrom": 2.65, "mean_angstrom": 2.76, "film_atoms": 3, "film_atoms_near_the_least": 3, "near_means_within_angstrom": 0.35}, "Zn–N": {"least_angstrom": 2.06, "mean_angstrom": 2.75, "film_atoms": 3, "film_atoms_near_the_least": 1, "near_means_within_angstrom": 0.35}}, "in_the_top_angstrom_of_a_cell_of_the_bare_face": "1 N and 1 V", "area_angstrom2": 35.5, "film_principal_strains": [-0.0042, -0.0042], "angle_as_laid_between_film_shortest_in_plane_bond_and_face_shortest_repeat_degrees": 15.8, "k_mesh": [5, 4, 1], "crystals": ["CuZn is indexed in Pm-3m, with a = 2.906 Å, as DFT relaxed it. It started from the Crystallography Open Database's entry 9008814, which PET-MAD relaxed first."], "structure_relaxed_by_PET_MAD": {"cell_angstrom": [[2.894, 4.093, 0.0], [-5.788, 4.093, 0.0], [0.0, 0.0, 26.615]], "elements": ["V", "V", "V", "N", "N", "N", "V", "V", "V", "N", "N", "N", "V", "V", "V", "N", "N", "N", "V", "V", "V", "N", "N", "N", "V", "V", "V", "N", "N", "N", "V", "V", "V", "N", "N", "N", "Zn", "Zn", "Zn", "Cu", "Cu", "Cu", "Zn", "Zn", "Zn", "Cu", "Cu", "Cu", "Zn", "Zn", "Zn", "Cu", "Cu", "Cu", "Zn", "Zn", "Zn", "Cu", "Cu", "Cu"], "positions_angstrom": [[-1.443, 6.14, 5.753], [-4.337, 6.14, 5.753], [-1.443, 2.047, 5.753], [-1.442, 4.094, 5.5], [-4.336, 4.094, 5.5], [1.452, 4.094, 5.5], [-2.886, 4.089, 6.801], [-5.78, 4.089, 6.801], [0.008, 4.089, 6.801], [-2.891, 6.136, 6.971], [0.003, 2.043, 6.971], [0.003, 6.136, 6.971], [-1.447, 6.139, 8.432], [1.447, 2.046, 8.432], [-1.447, 2.046, 8.432], [-1.447, 4.093, 8.432], [-4.341, 4.093, 8.432], [1.447, 4.093, 8.432], [-2.894, 4.263, 9.814], [0.008, 0.17, 9.818], [-0.01, 4.268, 9.808], [-2.897, 6.25, 9.887], [-0.005, 2.16, 9.892], [-2.89, 2.156, 9.894], [-1.444, 6.217, 11.473], [1.416, 2.118, 11.463], [-1.438, 2.132, 11.494], [-1.451, 4.184, 11.304], [-4.341, 4.178, 11.289], [1.449, 4.186, 11.302], [-2.904, 4.234, 12.617], [2.899, 4.218, 12.62], [-0.0, 4.213, 12.636], [-2.9, 6.258, 12.752], [0.006, 2.165, 12.801], [-0.01, 6.253, 12.775], [-0.002, 10.367, 14.828], [-4.196, 8.523, 14.936], [1.296, 8.114, 14.933], [-0.186, 6.131, 14.73], [-1.445, 8.315, 15.041], [-2.71, 10.505, 14.756], [-0.962, 6.841, 16.98], [-1.955, 9.761, 16.992], [-2.9, 12.399, 16.983], [0.373, 8.961, 17.042], [-3.294, 7.643, 17.043], [-4.352, 10.357, 16.831], [0.016, 10.361, 19.06], [-3.842, 8.996, 19.06], [0.981, 7.632, 19.06], [-0.466, 5.586, 19.06], [-1.431, 8.314, 19.06], [-2.396, 11.043, 19.06], [-0.948, 6.95, 21.115], [-1.913, 9.679, 21.115], [-2.878, 12.407, 21.115], [0.499, 8.996, 21.115], [-3.36, 7.632, 21.115], [-4.325, 10.361, 21.115]]}, "structure_relaxed_by_DFT": {"cell_angstrom": [[2.894, 4.093, 0.0], [-5.788, 4.093, 0.0], [0.0, 0.0, 26.615]], "elements": ["V", "V", "V", "N", "N", "N", "V", "V", "V", "N", "N", "N", "V", "V", "V", "N", "N", "N", "V", "V", "V", "N", "N", "N", "V", "V", "V", "N", "N", "N", "V", "V", "V", "N", "N", "N", "Zn", "Zn", "Zn", "Cu", "Cu", "Cu", "Zn", "Zn", "Zn", "Cu", "Cu", "Cu", "Zn", "Zn", "Zn", "Cu", "Cu", "Cu", "Zn", "Zn", "Zn", "Cu", "Cu", "Cu"], "positions_angstrom": [[-1.443, 6.14, 5.753], [-4.337, 6.14, 5.753], [-1.443, 2.047, 5.753], [-1.442, 4.094, 5.5], [-4.336, 4.094, 5.5], [1.452, 4.094, 5.5], [-2.886, 4.089, 6.801], [-5.78, 4.089, 6.801], [0.008, 4.089, 6.801], [-2.891, 6.136, 6.971], [0.003, 2.043, 6.971], [0.003, 6.136, 6.971], [-1.447, 6.139, 8.432], [1.447, 2.046, 8.432], [-1.447, 2.046, 8.432], [-1.447, 4.093, 8.432], [-4.341, 4.093, 8.432], [1.447, 4.093, 8.432], [-2.898, 4.239, 9.812], [0.015, 0.127, 9.826], [0.0, 4.219, 9.848], [-2.898, 6.232, 9.866], [-0.006, 2.135, 9.868], [-2.888, 2.137, 9.868], [-1.424, 6.156, 11.405], [1.416, 2.077, 11.404], [-1.443, 2.107, 11.413], [-1.453, 4.137, 11.315], [-4.336, 4.13, 11.294], [1.453, 4.146, 11.321], [-2.91, 4.151, 12.604], [2.91, 4.214, 12.602], [0.002, 4.158, 12.629], [-2.892, 6.211, 12.676], [0.008, 2.126, 12.765], [-0.01, 6.198, 12.744], [0.0, 10.321, 14.738], [-4.158, 8.515, 14.913], [1.262, 8.028, 14.92], [-0.226, 6.043, 14.676], [-1.444, 8.274, 14.991], [-2.666, 10.502, 14.695], [-0.924, 6.826, 16.937], [-1.925, 9.751, 16.938], [-2.888, 12.372, 16.925], [0.398, 8.961, 16.997], [-3.255, 7.624, 16.995], [-4.324, 10.315, 16.782], [0.016, 10.335, 19.002], [-3.842, 8.971, 19.002], [0.981, 7.606, 19.002], [-0.466, 5.56, 19.002], [-1.43, 8.288, 19.002], [-2.395, 11.017, 19.002], [-0.948, 6.924, 21.057], [-1.913, 9.653, 21.057], [-2.878, 12.381, 21.057], [0.499, 8.971, 21.057], [-3.36, 7.606, 21.057], [-4.324, 10.335, 21.057]]}, "run_times": ["search of a film's placings with PET-MAD (60 atoms): 32 s on 16 vCPUs (AMD EPYC).", "r²SCAN+rVV10 relaxation of a slab, 5 runs (24 to 60 atoms): 41 to 201 s each on 16 vCPUs (AMD EPYC, Intel Xeon)."]}